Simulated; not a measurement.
{"formula": "Ba2CuO2Br", "space_group": "R-3m", "property": "lattice thermal conductivity", "of": {"temperature_K": 300}, "method": {"name": "the phonons' Boltzmann equation with three-phonon, four-phonon and isotope scattering, and wave-like tunnelling between branches, on forces from r²SCAN+rVV10", "program": "The DFT code, phono3py 4.13 and FourPhonon 1.3, with our own scripts for the force constants", "known_error": "In our test of r²SCAN near 300 K on 44 crystals that are bonded in three dimensions, it lay typically 13% above single crystals' measured values and 50% above polycrystals', and one in ten was off by a factor of 2."}, "notes": ["The conductivity is a mean over directions, for the perfect lattice as it is at 0 K, whether or not that survives to this temperature.", "The force constants were fitted to the forces in 124 randomly displaced supercells, with Born charges found by perturbation theory with r²SCAN.", "The strongest bonds set the cubic forces' share, which says little of a loosely held atom.", "The carriers' medians are weighted by the heat that each mode carries, and that of the free path needn't be the product of the other two. These medians follow whichever modes still carry the heat, so more scattering can raise them.", "Branches are counted from the lowest at each wavevector.", "The phonons' mesh has 2,025 wavevectors, and a listed mode's share of the heat is that of all its equivalent wavevectors together. The modes nearest Γ also stand for the longer waves that the mesh misses, so their shares, and those of the lowest frequencies, depend on the mesh.", "Tunnelling between branches is in the conductivity, and is left out of the shares of the heat and of the medians.", "The grains' walls are taken to scatter every phonon. The values by axis within one grain have the bulk crystal's tunnelling.", "Wavevectors q are in the reciprocal axes of the conventional cell.", "The remaining notes are on the crystal's structure and ground state.", "r²SCAN+rVV10 puts Cu's and Ag's filled d levels too high, so such a compound's gap is typically 0.8 to 1.5 eV too narrow, and can close."], "values": {"conductivity_W_per_m_K": 4.6, "conductivity_by_axis_W_per_m_K": {"a": 4.9, "b": 4.9, "c": 4.1}, "isotopically_pure_conductivity_W_per_m_K": 4.7, "conductivity_in_100_nm_grains_W_per_m_K": 3.4, "conductivity_by_axis_within_one_100_nm_grain_W_per_m_K": {"a": 3.7, "b": 3.7, "c": 2.9}, "frequency_below_which_heat_is_carried_in_100_nm_grains_cm-1": {"50%": 56, "90%": 95}, "percent_of_heat_by_the_lowest_three_branches_in_100_nm_grains": 60, "lattice_thermal_diffusivity_mm2_per_s": 3.2, "isochoric_heat_capacity_MJ_per_m3_K": 1.45, "heat_carriers": {"median_free_path_nm": 21, "median_speed_km_per_s": 1.9, "median_lifetime_ps": 11, "percent_of_heat_capacity_that_carries_half_the_heat": 5.0}, "frequency_below_which_heat_is_carried_cm-1": {"50%": 50, "90%": 89}, "percent_of_heat_by_frequency_cm-1": {"0 to 20": 13, "20 to 40": 21, "40 to 60": 29, "60 to 80": 22, "80 to 100": 8, "100 to 120": 1, "over 120": 5}, "percent_of_heat_by_branch": {"1": 22, "2": 22, "3": 23, "4": 14, "5": 7, "6": 3, "7 to 18": 9}, "modes_that_carry_the_most_heat": [{"branch": 2, "at": "q = (1/15, 0, 1/3)", "equivalent_wavevectors": 6, "frequency_cm-1": 13, "speed_km_per_s": 1.9, "lifetime_ps": 190, "percent_of_heat": 2.1}, {"branch": 1, "at": "q = (1/15, 0, 1/3)", "equivalent_wavevectors": 6, "frequency_cm-1": 10, "speed_km_per_s": 1.5, "lifetime_ps": 270, "percent_of_heat": 1.8}, {"branch": 3, "at": "q = (1/15, 0, 0)", "equivalent_wavevectors": 6, "frequency_cm-1": 23, "speed_km_per_s": 3.9, "lifetime_ps": 30, "percent_of_heat": 1.7}, {"branch": 3, "at": "q = (0, 1/15, 1/3)", "equivalent_wavevectors": 6, "frequency_cm-1": 25, "speed_km_per_s": 3.5, "lifetime_ps": 44, "percent_of_heat": 1.6}, {"branch": 3, "at": "q = (0, 0, 1/3)", "equivalent_wavevectors": 2, "frequency_cm-1": 15, "speed_km_per_s": 3.9, "lifetime_ps": 120, "percent_of_heat": 1.3}, {"branch": 1, "at": "q = (0, 1/15, 2/3)", "equivalent_wavevectors": 6, "frequency_cm-1": 18, "speed_km_per_s": 2.0, "lifetime_ps": 130, "percent_of_heat": 1.2}, {"branch": 2, "at": "q = (1/15, 0, 0)", "equivalent_wavevectors": 6, "frequency_cm-1": 11, "speed_km_per_s": 1.9, "lifetime_ps": 88, "percent_of_heat": 1.2}, {"branch": 1, "at": "q = (1/15, 1/15, 1/3)", "equivalent_wavevectors": 12, "frequency_cm-1": 17, "speed_km_per_s": 1.9, "lifetime_ps": 72, "percent_of_heat": 1.2}], "heat_capacity_weighted_anharmonic_linewidth_percent_of_frequency": 1.9, "cubic_forces_at_classical_thermal_displacements_percent_of_harmonic": 22, "four_phonon_percent_of_heat_carrying_phonons_scattering": 13, "tunnelling_percent_of_conductivity": 3}, "structure": {"cell": {"a": 4.287, "c": 29.032}, "sites": [["Ba", "6c", 0, 0, 0.2484], ["Cu", "3a", 0, 0, 0], ["O", "6c", 0, 0, 0.0615], ["Br", "3b", 0, 0, 0.5]], "relaxed_in": "r²SCAN+rVV10", "starting_structure": "a measured one from the Crystallography Open Database"}, "ground_state": {"method": "r²SCAN+rVV10", "program": "dft", "energy_above_hull_meV_per_atom": 0, "magnetic_order": "none"}, "notes_on_the_results": {"notes": ["The conductivity would be 18% higher without four-phonon scattering, and 3% lower in the relaxation-time approximation.", "Our own correction for the longest sound waves, which phono3py's mesh samples poorly, gives 5% of the conductivity.", "Tunnelling isn't calculated again for the mean values without four-phonon scattering, with one isotope of each element and in grains, but is held at 0.12 W/(m K).", "By the fitted force constants, the lowest optical mode at Γ is 47 cm⁻¹, moving the atoms mostly perpendicular to c, with 90% of its kinetic energy on Ba; and the lowest mode of the waves that double the cell, at q = (0, 0, 3/2), is 26 cm⁻¹, moving the atoms mostly perpendicular to c, with 68% of its kinetic energy on Ba and 24% on Br. Under 40 cm⁻¹ the fit can be off by tens of cm⁻¹, and can hide a weak instability.", "A separate calculation of its harmonic spectrum, by frozen waves, found no imaginary mode at its own wavevectors."]}, "run_times": {"this_property": ["Drawing of randomly displaced supercells: 1 s on 4 vCPUs (AMD EPYC).", "r²SCAN+rVV10 single point, 106 runs: from 11 s (18 atoms, 2×2×2 k-mesh) to 25 s (30 atoms, 6 k-points) on 4 vCPUs (AMD EPYC), summing to 31 min.", "r²SCAN+rVV10 single point, 22 runs (30 atoms): from 9 s (2×2×2 k-mesh) to 13 s (8 k-points) on 16 vCPUs (AMD EPYC), summing to 3.8 min.", "r²SCAN DFPT permittivity and Born charges with their ground state (6 atoms, 100 k-points, further k-points of its own for the field's response): 23 s on 4 vCPUs (AMD EPYC).", "phono3py and FourPhonon, phonon Boltzmann transport with three-phonon scattering and randomly sampled four-phonon processes, after a fit of force constants to given forces (6 atoms, 2,025 three-phonon q-points): 2.7 min on 16 vCPUs (Intel Xeon).", "Together these used 3.8 vCPU-hours."]}}